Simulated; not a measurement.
{"formula": "Ba6PtRu2O12Cl2", "space_group": "P-3m1", "property": "lattice thermal conductivity", "of": {"temperature_K": 600}, "method": {"name": "the phonons' Boltzmann equation with three-phonon, four-phonon and isotope scattering but none by spins, and wave-like tunnelling between branches, on forces from r²SCAN", "program": "The DFT code, phono3py 4.13 and FourPhonon 1.3, with our own scripts for the force constants", "known_error": "In our tests near 300 K, some in PBEsol, crystals that were too anharmonic for this method or had imaginary modes came out at 0.3 to 4 times the measured value."}, "notes": ["An element's sites are numbered in the order in which the structure lists them.", "Wavevectors q are in the reciprocal axes of the conventional cell.", "The values leave out spin–orbit coupling.", "The remaining notes are on the crystal's structure and ground state.", "The magnetic orders were compared without spin–orbit coupling, which is strong on Ru, and can change which is lowest.", "r²SCAN can choose the wrong magnetic order, or give one to a crystal that really has none."], "caution": "Some of these results are doubtful; see the notes after them.", "values": {"conductivity_W_per_m_K": null}, "structure": {"cell": {"a": 5.825, "c": 15.143}, "sites": [["Ba", "2d", "1/3", "2/3", 0.081], ["Ba", "2d", "1/3", "2/3", 0.3644], ["Ba", "2d", "1/3", "2/3", 0.7863], ["Pt", "1a", 0, 0, 0], ["Ru", "2c", 0, 0, 0.1816], ["O", "6i", 0.1517, 0.8483, 0.9133], ["O", "6i", 0.1609, 0.8391, 0.2424], ["Cl", "2d", "1/3", "2/3", 0.5775]], "relaxed_in": "r²SCAN", "starting_structure": "a measured one from the Crystallography Open Database"}, "ground_state": {"method": "r²SCAN", "program": "dft", "energy_above_hull_meV_per_atom": 1, "magnetic_order": "antiferromagnetic"}, "notes_on_the_results": {"notes": ["The conductivity isn't settled, since at 600 K the calculated widths of its phonons are on average 9.4% of their frequencies, and we trust this perturbation theory only up to 8%. Without four-phonon scattering, whose calculated rates are unsure once they are so high, the mean width would be 4.8%. The fitted force constants give no imaginary phonon.", "The solution itself came to 0.74 W/(m K), as a mean over directions. That and the figures below may be far off, and count as no values. In our tests, crystals that were too anharmonic mostly came out at 0.4 to 0.9 times their measured conductivities, but CuI at 4 times. The force constants were fitted to the forces in 32 randomly displaced supercells, with Born charges found by perturbation theory with PBEsol+U, on the crystal as relaxed in that, with a U of 3.5 eV on Ru.", "By direction, the solution came to 0.85 W/(m K) in the plane of a and b, and 0.53 along c.", "The forces are those of the antiferromagnetic state that was calculated, at 0 K. Its spins then have less symmetry than the crystal, so the fit averages the force constants over their domains, and misses the harmonic forces by 0.1%. Heat that the spins carry is left out, and so is their scattering of phonons. That scattering would lower the lattice's part, above all where the spins are disordered. In our test at 300 K, MnF₂, MnO and MnTe, and NiO and Fe₂O₃ with a U, came out at 0.7 to 1.4 times their measured conductivities, but Cr₂O₃ at 3.4 times.", "The heat capacity is 2.03 MJ/(m³ K). In displacements as large as classical thermal motion's, the cubic forces are 23% of the harmonic ones. The strongest bonds set that figure, which says little of a loosely held atom. Over all the modes, most of which carry little heat, the phonons' widths are on average 9.4% of their frequencies, and would be 4.8% without four-phonon scattering. Four-phonon collisions make 23% of the scattering of those that carry the heat.", "Half of the heat is carried by phonons below 44 cm⁻¹, and nine tenths below 464, in a spectrum that reaches 772. Half is carried by free paths of over 3.8 nm, in modes that hold 0.98% of the heat capacity. Half is carried by phonons that are faster than 2.0 km/s, and half by those that live longer than 1.7 ps. These medians follow whichever modes still carry the heat, so more scattering can raise them.", "By frequency, in steps of 100 cm⁻¹ from zero, the shares of the heat are 66, 14, 3, 5, 4, 2 and 4%, with 2% above 700. By branch, counted from the lowest at each wavevector, the first 6 carry 12, 22, 10, 13, 5 and 0%, and the other 63 together 38%.", "These are the 8 modes with the largest shares of the heat on this mesh of 243 wavevectors, each with its number of equivalent wavevectors, its frequency, speed and lifetime, and their joint share: branch 3 at q = (1/9, 0, 0), ×6, 32 cm⁻¹, 4.1 km/s, 4.6 ps, 7.7%; branch 2 at q = (1/9, 0, 0), ×6, 18 cm⁻¹, 2.4 km/s, 10 ps, 5.9%; branch 4 at q = (1/9, 0, 1/3), ×6, 34 cm⁻¹, 3.0 km/s, 4.8 ps, 4.0%; branch 4 at q = (0, 1/9, 1/3), ×6, 34 cm⁻¹, 3.0 km/s, 4.4 ps, 3.5%; branch 1 at q = (0, 1/9, 1/3), ×6, 21 cm⁻¹, 2.2 km/s, 7.2 ps, 3.2%; branch 2 at q = (0, 1/9, 1/3), ×6, 25 cm⁻¹, 1.9 km/s, 7.3 ps, 2.5%; branch 2 at q = (1/9, 1/9, 1/3), ×12, 33 cm⁻¹, 2.3 km/s, 3.2 ps, 2.4%; branch 1 at q = (1/9, 0, 0), ×6, 12 cm⁻¹, 1.6 km/s, 8.0 ps, 2.2%. The modes nearest Γ also stand for the longer waves that the mesh misses, so their shares, and those of the lowest frequencies, depend on the mesh. The four-phonon rates are sampled at random, so the lifetime and share of a mode that is scattered mostly that way can be far off.", "It would be 22% higher without four-phonon scattering, the same with one isotope of each element, and the same by relaxation times. Tunnelling between modes gives 45% of it, or 0.34 W/(m K), which is left out of the shares of the heat above. Our own correction for the longest sound waves, which phono3py's mesh samples poorly, gives 8% of the conductivity. In grains of 100 nm, whose walls scatter every phonon, it is 0.71 W/(m K), or 96% as much. That includes 0.34 W/(m K) of tunnelling, which was calculated again with the walls' scattering added to the modes' widths. Of the heat in those grains, tunnelling aside, half is carried below 48 cm⁻¹ and nine tenths below 471, and the lowest three branches carry 41%. With tunnelling, the conductivity within such a grain is 0.81 W/(m K) along a, 0.81 along b and 0.51 along c. Tunnelling isn't calculated again for the mean values without four-phonon scattering and with one isotope of each element, but is held at 0.34 W/(m K).", "By the fitted force constants, the lowest optical mode at Γ is 30 cm⁻¹, moving the atoms mostly perpendicular to c, with 52% of its kinetic energy on Ba (27% on Ba2 and 17% on Ba3), 25% on O (20% on O2) and 21% on Ru; and the lowest mode of the waves that double the cell, at A, is 13 cm⁻¹, moving the atoms mostly perpendicular to c, with 56% of its kinetic energy on Ba (21% on Ba1 and 19% on Ba3), 15% on Pt, 14% on Ru and 14% on O. Under 40 cm⁻¹ the fit can be off by tens of cm⁻¹, and can hide a weak instability. A mode can be low because its atoms are heavy, so these shares needn't show which atom is held most loosely.", "At 600 K its phonons are strongly damped. Heat then also shifts their frequencies, which is left out, and can change the value by a third or more.", "A separate calculation of its harmonic spectrum, by frozen waves, found no imaginary mode at its own wavevectors.", "The remaining notes are on the crystal's structure and ground state.", "A non-collinear magnetic order, of which none was calculated, is likely to be lower.", "Without a U, the gap in r²SCAN of a compound with moments on an open d shell can be several times too narrow."]}, "run_times": {"this_property": ["Drawing of randomly displaced supercells: 3 s on 4 vCPUs (AMD EPYC).", "r²SCAN single point, 36 runs (spin-polarised): from 57 s (138 atoms, 3 k-points) to 6.8 min (230 atoms, 2×2×2 k-mesh) on 16 vCPUs (AMD EPYC), summing to 75 min.", "PBEsol+U single point, 2 runs (46 atoms, spin-polarised): 14 s (15 k-points) and 25 s (48 k-points) on 16 vCPUs (AMD EPYC).", "PBEsol+U relaxation (46 atoms, 15 k-points, spin-polarised, 7 steps): 29 s on 16 vCPUs (AMD EPYC).", "PBEsol+U single point with band energies, 2 runs (46 atoms, 48 k-points, spin-polarised): 50 s (bands at 30 k-points) and 65 s (bands at 41 k-points) on 16 vCPUs.", "PBEsol+U DFPT permittivity and Born charges with their ground state (46 atoms, 36 k-points, further k-points of its own for the field's response, spin-polarised): 3.8 min on 16 vCPUs (Intel Xeon).", "phono3py and FourPhonon, phonon Boltzmann transport with three-phonon scattering and randomly sampled four-phonon processes, after a fit of force constants to given forces (23 atoms, 243 three-phonon q-points): 2.4 min on 16 vCPUs (AMD EPYC).", "Together these used 23 vCPU-hours."]}}